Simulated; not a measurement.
{"formula": "Mn11Si5", "space_group": "Pm-3m", "property": "electric field gradients and quadrupole couplings", "method": {"name": "r²SCAN", "program": "dft", "known_error": "In our tests on 74 crystals, none a known magnet or with a U, 83 quadrupole couplings lay typically 10% from the measured ones, but small ones can be far off, and in four salts with nearly degenerate d orbitals Fe's Mössbauer splittings were mostly 1.6 to 3 times too large."}, "notes": ["The gradients are for atoms at rest. Vzz is the tensor's principal value of largest size. A coupling is the size of eQVzz/h, for the isotope's tabulated quadrupole moment Q (Stone, IAEA, INDC(NDS)-0833, 2021). A site's number counts its element's sites in the structure's order.", "The gradients are those of the magnetic state, whose order, uneven filling of the orbitals or slight distortion can give a site a gradient or an asymmetry that the structure's symmetry forbids. Where it makes a site's atoms differ, the largest is given. An NQR line leaves out the hyperfine field of that order, which would split it.", "The remaining notes are on the crystal's structure and ground state.", "r²SCAN can give a metal moments that are too large, or that the real one lacks, and can choose the wrong order.", "r²SCAN's large moments on Mn made several metals' volumes over 5% too large in our tests."], "values": {"sites": {"Mn1": {"Vzz_1e21_V_per_m2": 0.1, "asymmetry": 0.0, "Vzz_axis": "along ⟨100⟩", "isotope": "55Mn", "quadrupole_coupling_size_MHz": 0.77, "highest_NQR_line_MHz": 0.231}, "Mn2": {"Vzz_1e21_V_per_m2": -0.29, "asymmetry": 0.0, "Vzz_axis": "along ⟨111⟩ (towards a neighbouring Si)", "isotope": "55Mn", "quadrupole_coupling_size_MHz": 2.3, "highest_NQR_line_MHz": 0.691}, "Si1": {"Vzz_1e21_V_per_m2": 0.0}, "Si2": {"Vzz_1e21_V_per_m2": 0.0}, "Si3": {"Vzz_1e21_V_per_m2": 2.05, "asymmetry": 0.0}}}, "structure": {"cell": {"a": 5.622}, "sites": [["Mn", "3c", 0, 0.5, 0.5], ["Mn", "8g", 0.2461, 0.2461, 0.2461], ["Si", "1a", 0, 0, 0], ["Si", "1b", 0.5, 0.5, 0.5], ["Si", "3d", 0.5, 0, 0]], "relaxed_in": "r²SCAN", "starting_structure": "a guess, made by putting other elements into another crystal's structure, and relaxing or resizing it with learned potentials"}, "ground_state": {"method": "r²SCAN", "program": "dft", "energy_above_hull_meV_per_atom": 129, "magnetic_order": "ferrimagnetic"}, "notes_on_the_results": {"notes": ["By Löwdin's projections, Mn1's d orbitals hold 5.70 electrons, and dxy + dx²−y² − (dxz + dyz)/2 − dz² is −0.02, with z along the axis of Vzz; Mn2's d orbitals hold 6.13 electrons, and dxy + dx²−y² − (dxz + dyz)/2 − dz² is −0.04, with z along the axis of Vzz. These counts move charge from anions to cations, so they compare only between sites with like neighbours, and to about 0.03 electron. A positive imbalance makes Vzz more positive, but uneven p orbitals, which aren't counted, often outweigh it.", "At Si3, a coarser mesh of k-points may change the gradient by up to a quarter, or by 0.04 × 10²¹ V/m² where it is small."]}, "run_times": {"this_property": ["r²SCAN single point with electric field gradients (16 atoms, 1,024 k-points, spin-polarised): 27 s on 16 vCPUs (AMD EPYC).", "r²SCAN single point with electric field gradients (16 atoms, 500 k-points, spin-polarised): 40 s on 4 vCPUs (AMD EPYC).", "r²SCAN single point (16 atoms, 500 k-points, spin-polarised): 70 s on 4 vCPUs (AMD EPYC).", "Together these used 15 vCPU-minutes."]}}